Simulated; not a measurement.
{"formula": "HfCoAl3", "space_group": "Pnma", "property": "optical response and colour of a metal", "method": {"name": "r²SCAN", "program": "dft", "known_error": "In our tests on 21 metals, its reflectance near 633 nm missed the measured one by 4 percentage points in the median, but by 19 to 28 in copper, TiN and AuAl₂, and in an earlier test by 38 in VN."}, "notes": ["The spectrum is that of independent particles, without local fields or spin–orbit coupling. The free electrons' damping isn't calculated, but taken as 0.1 eV. The transitions between bands are smeared by 0.1 eV, and their lifetimes, which would smooth peaks and dips, are left out.", "A reflectance is a flat surface's at normal incidence, and the colour is that of its mirror reflection in daylight. They and ε are means over polarisations. The film is free-standing and has that mean ε, and the sunlight is AM1.5G. The sphere is far smaller than the wavelength, and a value for a range is a mean over photon energy. The dip is the lowest clear local minimum from 390 to 750 nm, and its place is only rough.", "The lowest plasmon is taken as the first energy at which ε₁ rises through zero with an ε₂ under 2, or under 5 if that zero is sharp. The strongest peak of energy loss can lie far higher. Over 8 eV ε₁ often grazes zero, so the plasmon can be many eV wide, and another zero could have counted. Its energy hasn't been tested against measurement.", "The remaining notes are on the crystal's structure and ground state.", "r²SCAN puts the magnetic metals Cr, Fe and Co too low in energy beside many of their compounds, so one that has been made can seem unstable, most of all where that element is among its competing phases."], "values": {"unscreened_plasma_energy_of_free_electrons_eV": 3.19, "least_unscreened_plasma_energy_over_polarisations_eV": 2.16, "polarisation_of_plasmon_and_onset": "along b", "lowest_plasmon_eV": 17.32, "interband_onset_eV": null, "reflectance_percent": {"450 nm": 49, "550 nm": 44, "633 nm": 49, "650 nm": 50}, "permittivity_at_633_nm": {"ε1": 3.3, "ε2": 18}, "dip_in_reflectance": {"wavelength_nm": 560, "reflectance_percent": 44}, "interband_ε2": {"0.5 eV": 68, "0.75 eV": 38, "1 eV": 26, "1.25 eV": 17, "1.5 eV": 18, "2 eV": 17, "3 eV": 18, "5 eV": 12}, "colour_CIELAB": {"L*": 73, "a*": 3, "b*": -4, "C*": 5}, "sunlight_absorbed_by_an_opaque_piece_percent": 47, "daylight_through_a_10_nm_film_percent": 27, "width_of_hyperbolic_range_eV": 0.0, "absorption_of_a_small_sphere_in_water_um2_per_um3": {"400 to 700 nm": 12, "700 to 1350 nm": 6.3}, "mean_interband_ε2_from_800_to_2500_nm": 30}, "structure": {"cell": {"a": 7.918, "b": 3.87, "c": 10.164}, "sites": [["Hf", "4c", 0.191, 0.25, 0.0122], ["Co", "4c", 0.112, 0.25, 0.3542], ["Al", "4c", 0.0529, 0.25, 0.5818], ["Al", "4c", 0.3514, 0.25, 0.7189], ["Al", "4c", 0.3939, 0.25, 0.296]], "relaxed_in": "r²SCAN", "starting_structure": "a calculated one from the Alexandria database"}, "ground_state": {"method": "r²SCAN", "program": "dft", "energy_above_hull_meV_per_atom": 105, "magnetic_order": "none"}, "notes_on_the_results": {"notes": ["The free electrons' plasma energy is 3.19 eV (2.2 along a, 4.5 along b and 2.4 along c). The plasmon is given for light polarised along b, where the crystal conducts best. That polarisation's ε₁ first rises through zero at 1.46 eV, but with an ε₂ of 14 that is too damped to count as a plasmon. The lowest zero that is sharp, or has little loss, is the plasmon at 17.32 eV.", "Up to 8 eV, the mean ε₂ of the transitions between bands has a local peak of 19 at 2.7 eV. For light polarised along b, the ε₂ of the transitions between bands is already over 1 at 0.3 eV, the lowest energy that is looked at, so no onset is given. A clear window, in which it stays under 1 just above the plasmon, is looked for only where the plasmon lies under 5 eV.", "At 633 nm, depending on the polarisation, it reflects 50% along a, 44% along b and 53% along c, a contrast of 9 points.", "The absorption of a small sphere of it in water has no strong, clear peak between 0.5 and 5 eV, but rises to 45 μm² per μm³ by 5 eV. The sphere's plasmon needs ε₁ near −3.5 and a small ε₂.", "From 3.05 eV to 4.34 eV, ε₁ is negative for one polarisation and positive for another, and that is the widest of several such stretches. But to count as hyperbolic it has to be larger in size than ε₂ in both, and no such range is 0.05 eV wide. Within that stretch it comes nearest at 3.76 eV, where ε is −2.8 + 14i along a, −1.5 + 15i along b and 2.5 + 12i along c."]}, "run_times": {"this_property": ["r²SCAN single point with independent-particle optics (20 atoms, 192 k-points, 96-point k-mesh for the optics, 242 bands, k·p interpolation between the k-points): 1.9 min on 16 vCPUs (Intel Xeon)."]}}